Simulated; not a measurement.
{"formula": "ZrNiPt2", "space_group": "I4/mmm", "property": "orbital make-up of the electronic states", "method": {"name": "r²SCAN, with Löwdin's projections of the states", "program": "our DFT code", "known_error": "In our tests on 61 crystals, our DFT code and VASP agreed within 0.05 eV on a centre and 1 point on a share nine times in ten, but another choice of orbitals often changes a share by 10 to 60% of itself, and typically moves a centre by 0.1 eV, or by 0.3 for an early metal's d and 0.7 for a metal's p."}, "notes": ["Our DFT code projects the states on free atoms' orbitals, made orthogonal by Löwdin's method, and our own script averages over energy, so counts and shares are approximate.", "A shell's centre is the mean energy of the middle 80% of its filled states, over all its element's atoms, and its marks are the means around their 10% and 90% points. Its count includes its share of the bonds, so a formally empty shell has one too.", "Energies are from the Fermi level, and states are counted down to −12 eV, or −17 for Zr 4d. A shell may have gaps between its marks, so its centre is a mean and needn't be a level. Weight in a distant band can pull a mark far out, and the centre too.", "Densities of states are of both spins, and are converged to about 5%, except beside narrow peaks and in dips. Those at the Fermi level are averaged over about 0.1 eV, so beside a steep edge they take in its tail.", "The rest of the states lies in shells that aren't named, such as most elements' outer s, or in no orbital, as between the atoms. Most metals' empty p shells aren't projected on, so their neighbours' counts and shares take in part of that weight.", "These states are calculated without spin–orbit coupling, which would split Pt 5d."], "values": {"filled_shells": {"Zr 4d": {"electrons_per_atom": 3.0, "centre_eV": -3.18, "lower_mark_eV": -5.7, "upper_mark_eV": -0.7}, "Ni 3d": {"electrons_per_atom": 8.9, "centre_eV": -1.32, "lower_mark_eV": -3.2, "upper_mark_eV": -0.4}, "Pt 5d": {"electrons_per_atom": 8.9, "centre_eV": -3.65, "lower_mark_eV": -5.5, "upper_mark_eV": -1.4}}, "states_at_the_fermi_level_per_eV_per_atom": 0.45, "mean_states_per_eV_per_atom_in_ranges_from_the_fermi_level": {"−1.5 to 0 eV": 1.45, "−0.3 to 0 eV": 0.65, "0 to 0.3 eV": 0.43, "0 to 1.5 eV": 0.35}, "shares_at_the_fermi_level_percent": {"Ni 3d": 34, "Pt 5d": 29, "Zr 4d": 18, "the rest": 19}, "states_at_the_fermi_level_per_eV_per_atom_of_its_element": {"Zr 4d": 0.33, "Ni 3d": 0.61, "Pt 5d": 0.26}}, "structure": {"cell": {"a": 3.929, "c": 7.951}, "sites": [["Zr", "2a", 0, 0, 0], ["Ni", "2b", 0, 0, 0.5], ["Pt", "4d", 0, 0.5, 0.25]], "relaxed_in": "r²SCAN", "starting_structure": "a calculated one from the Alexandria database"}, "ground_state": {"method": "r²SCAN", "program": "our DFT code", "energy_above_hull_meV_per_atom": 63, "magnetic_order": "none"}, "notes_on_the_results": {"notes": ["Within 1.5 eV of the Fermi level the density of states, per eV and atom and averaged over about 0.1 eV, is highest (2.12) at the lower end of that range. Within 1.5 eV of the Fermi level it is lowest (0.25) at +1.15 eV.", "The remaining notes are on the crystal's structure and ground state.", "The crystal lies 63 meV per atom above another structure of this formula, one from our own calculations in space group Cmcm."]}, "run_times": {"this_property": ["Our DFT code, r²SCAN single point with density of states (4 atoms, 10×10×10 k-mesh, 19×19×19 k-mesh for the density of states): 48 s on 4 vCPUs (Intel Xeon)."]}}